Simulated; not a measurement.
{"formula": "Sr3Mn2O6", "space_group": "R-3c", "property": "effective masses", "method": {"name": "r²SCAN+U without spin–orbit coupling or phonons, as the bare bands' conductivity masses, averaged over each edge's carriers at 300 K", "program": "The DFT code and BoltzTraP2 26.3.1"}, "notes": ["A carrier's mass is the harmonic mean over directions.", "The distance to the next band is the least at one k-point, among the states within 0.1 eV of the edge.", "A density-of-states mass is that of one band with both spins which would hold as many carriers.", "The moments are held in their order, which a real crystal may have lost at 300 K. Another order, even of nearly the same energy, can halve or double a heavy mass.", "These masses can depend strongly on the U, and with the same U two codes differed by a quarter in one of our tests. Real carriers in such a crystal may hop as small polarons, which are left out.", "Coordinates of k are in the reciprocal axes of the conventional cell.", "The remaining notes are on the crystal's structure and ground state.", "In our tests on oxides, the gap in r²SCAN with a U missed measured ones by 0.5 eV on average, and was about as often too wide as too narrow.", "r²SCAN+U can choose the wrong magnetic order, or give one to a crystal that really has none."], "caution": "Some of these results are doubtful; see the notes after them.", "structure": {"cell": {"a": 9.598, "c": 10.99}, "sites": [["Sr", "18e", 0.3626, 0, 0.25], ["Mn", "6a", 0, 0, 0.25], ["Mn", "6b", 0, 0, 0], ["O", "36f", 0.0198, 0.1696, 0.394]], "relaxed_in": "r²SCAN+U (U = 1.7 eV on Mn)", "starting_structure": "a guess, made by putting other elements into another crystal's structure, and relaxing or resizing it with learned potentials"}, "values": {"electron_mass_mₑ": 6.4, "electron_masses_by_direction_mₑ": {"in the ab plane": 7.2, "along c": 5.2}, "electron_density_of_states_mass_mₑ": 11, "effective_density_of_conduction_states_at_300_K_per_cm3": 9.2e+20, "conduction_bottom_at": "near k = (0.33, 0, 0.58)", "distance_to_the_next_conduction_band_of_its_spin_eV": 0.0, "distance_to_the_conduction_bottom_of_the_other_spin_eV": 0.42, "hole_mass_mₑ": 4.4, "hole_masses_by_direction_mₑ": {"in the ab plane": 10, "along c": 2.0}, "hole_density_of_states_mass_mₑ": 7.1, "effective_density_of_valence_states_at_300_K_per_cm3": 4.7e+20, "valence_top_at": "near k = (0.14, 0.05, 0.92)", "distance_to_the_next_valence_band_of_its_spin_eV": 0.0, "distance_to_the_valence_top_of_the_other_spin_eV": 1.27}, "ground_state": {"method": "r²SCAN+U", "program": "dft", "energy_above_hull_meV_per_atom": 4, "magnetic_order": "ferrimagnetic", "kind_of_order_is_decided_in_this_method": false}, "notes_on_the_results": {"notes": ["The remaining notes are on the crystal's structure and ground state.", "The magnetic order is undecided, since the lowest states are too close to rank with confidence."], "on_the_method": {"known_error": "We have no test on magnets or on bands as narrow as its electrons' and holes', whose masses depend strongly on the functional and the U, and whose real carriers often hop as small polarons."}}, "run_times": {"this_property": ["r²SCAN+U single point with band energies, 6 runs (22 atoms, 128 k-points, spin-polarised): from 13 s (bands at 2 k-points) to 56 s (bands at 259 k-points) on 16 vCPUs (AMD EPYC), summing to 3.7 min.", "BoltzTraP2, band interpolation and Boltzmann transport (22 atoms, 10 bands, 427 irreducible k-points): 5 s on 4 vCPUs (AMD EPYC).", "Together these used 59 vCPU-minutes."]}}